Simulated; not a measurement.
{"formula": "FeNi4Al", "space_group": "C2/m", "property": "relaxed structure and formation energy", "method": {"name": "r²SCAN", "program": "dft", "known_error": "On magnetic metals in our tests, it missed measured formation enthalpies by 0.08 eV per atom and volumes by 2% on average. Its competing phases and elements may have used any of our builds. Put on one zero, their energies agreed within 0.13 meV per atom in nine of ten, but about one magnetic run in fifty ended in another state."}, "notes": ["A learned potential took the relaxation's first steps, and DFT finished it. No distortion of lower symmetry was looked for, except any that an order of spins or orbitals brings, so the crystal may be unstable against one.", "The hull is built from a list of measured and predicted phases of these elements, in the same method. Most of those were relaxed by a learned potential and then loosely by DFT, which in a few left the potential's cell as it was.", "In our tests the cohesive energies of 22 transition metals missed by 0.4 eV per atom on average, and a compound carries its elements' errors in proportion.", "The states at the Fermi level are averaged over about 0.1 eV.", "A label such as Ni1 counts that element's sites, in the structure's order.", "The formation energy is relative to ferromagnetic bcc Fe, ferromagnetic fcc Ni and fcc Al.", "Our list of phases has no other structure of this formula, so none was compared.", "r²SCAN puts the magnetic metals Cr, Fe and Co too low in energy beside many of their compounds, so one that has been made can seem unstable, most of all where that element is among its competing phases. In our tests, the formation energies of CoSb, Co₂P, Zr₂Co, HfCo₂, FeGe, FeSi and Cr₃Si lay about 0.1 to 0.2 eV per atom above measured ones, but those of Pt's alloys with Cr or Fe (CrPt₃, FePt, FePt₃ and Fe₃Pt) lay about as far below.", "r²SCAN can give a metal moments that are too large, or that the real one lacks, and can choose the wrong order."], "structure": {"cell": {"a": 8.405, "b": 2.611, "c": 6.621, "beta": 113.08}, "sites": [["Fe", "2a", 0, 0, 0], ["Ni", "4i", 0.3333, 0, 0.1657], ["Ni", "4i", 0.3362, 0, 0.6696], ["Al", "2c", 0, 0, 0.5]], "relaxed_in": "r²SCAN", "before_relaxation": {"source": "a calculated one from the Alexandria database", "space_group": "C2/m", "cell": {"a": 8.419, "b": 2.597, "c": 6.838, "beta": 113.87}, "sites": [["Fe", "2a", 0, 0, 0], ["Ni", "4i", 0.3326, 0, 0.1657], ["Ni", "4i", 0.3359, 0, 0.6685], ["Al", "2c", 0, 0, 0.5]]}}, "values": {"formation_energy_eV_per_atom": -0.232, "energy_above_hull_meV_per_atom": 86, "cohesive_energy_eV_per_atom": 4.71, "band_gap_eV": 0.0, "states_at_fermi_level_per_eV_per_atom": 0.63, "unenhanced_sommerfeld_coefficient_mJ_per_K2_per_mol_of_atoms": 1.48, "density_g_per_cm3": 7.89, "volume_Å3_per_atom": 11.14, "magnetic_order": "antiferromagnetic", "kind_of_order_is_decided_in_this_method": true, "net_moment_μB_per_formula_unit": 0.0, "dimensions_of_bonding": 3, "is_polar": false, "nearest_neighbours_Å": {"Fe–Ni": 2.45, "Ni–Al": 2.46, "Ni–Ni": 2.46}, "neighbours": {"Fe": "10 Ni (4 at 2.45, 4 at 2.46 and 2 at 2.58 Å) and 2 Fe at 2.61 Å [cuboctahedron]", "Ni1": "7 Ni at 2.46 to 2.61 Å, 3 Fe (2 at 2.46 and 1 at 2.58 Å) and 2 Al at 2.48 Å [cuboctahedron]", "Ni2": "2 Fe at 2.45 Å, 3 Al (2 at 2.46 and 1 at 2.60 Å) and 7 Ni at 2.48 to 2.61 Å [cuboctahedron]", "Al": "10 Ni (4 at 2.46, 4 at 2.48 and 2 at 2.60 Å) and 2 Al at 2.61 Å [cuboctahedron]"}, "shortest_distances_of_other_pairs_Å": {"Fe–Al": 3.31}, "lowest_mixture_of_other_formulas": [{"formula": "Ni2Al", "space_group": "Pmma", "share_of_atoms": 0.429, "formation_energy_eV_per_atom": -0.515, "structure_is_by_analogy": true}, {"formula": "Fe3Ni12Al", "space_group": "P4/mmm", "share_of_atoms": 0.381, "formation_energy_eV_per_atom": -0.204, "structure_is_from": "Alexandria"}, {"formula": "FeNi", "space_group": "P4/mmm", "share_of_atoms": 0.191, "formation_energy_eV_per_atom": -0.105, "structure_is_from": "the Materials Project"}], "energy_above_that_mixture_meV_per_atom": 86}, "run_times": {"relaxation_and_ground_state": ["The learned potential PET-OMat, first guess at the structure, which DFT may not use (6 atoms): 6 s on 4 vCPUs (AMD EPYC).", "r²SCAN single point, 5 runs (6 atoms): from 9 s (144 k-points, spin-polarised) to 25 s (735 k-points, spin-polarised, light settings) on 4 vCPUs (AMD EPYC), summing to 90 s.", "r²SCAN single point, 19 runs (spin-polarised): from 6 s (6 atoms, 810 k-points, light settings) to 69 s (24 atoms, 288 k-points, light settings) on 16 vCPUs (AMD EPYC), summing to 5.7 min.", "r²SCAN relaxation, 3 runs (spin-polarised): from 8 s (6 atoms, 576 k-points, 5 steps) to 23 s (12 atoms, 320 k-points, 6 steps) on 16 vCPUs (AMD EPYC), summing to 50 s.", "r²SCAN single point with band energies, 2 runs (12 atoms, 800 k-points, bands at 232 k-points, spin-polarised): 29 to 31 s each on 16 vCPUs (AMD EPYC).", "Together these used 2.1 vCPU-hours."]}}